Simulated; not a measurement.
{"formula": "Ca2CrNbO6", "space_group": "I4/m", "property": "magnetic ordering temperature, exchange couplings and magnons", "method": {"name": "r²SCAN+U (U = 1 eV on Cr) fit to collinear orders' energies, with a classical Monte Carlo", "program": "The DFT code and UppASD 6.0.2", "known_error": "On oxides and fluorides with a U it was mostly too low, and came within a quarter of the measured ordering temperature for 7 of 9 in our first test but only 1 of 11 in a second, where it gave 0.1 to 2 times the measured one, and it was far too high for a ferromagnetic iodide."}, "notes": ["The couplings are from the energies of collinear orders, with the relaxed crystal held. 14 runs were made, in cells of up to 40 atoms. The k-meshes have 18 to 60 points.", "The magnons are from linear spin-wave theory without anisotropy.", "The Curie–Weiss temperature is much rougher than an ordering temperature, and can have the wrong sign where couplings compete.", "A coupling's neighbours are the number of such pairs that an atom of its first site has, on average.", "With the same couplings, quantum spins S would have mean-field and Curie–Weiss temperatures (S + 1)/S times as large as these classical ones.", "With a U the couplings and magnons may still be too strong. Classical spins order too low, which can hide that in the temperature.", "The remaining notes are on the crystal's structure and ground state.", "In our tests on oxides, the gap in r²SCAN with a U missed measured ones by 0.5 eV on average, and was about as often too wide as too narrow.", "r²SCAN+U can choose the wrong magnetic order, or give one to a crystal that really has none."], "caution": "Some of these results are doubtful; see the notes after them.", "values": {"neel_temperature_K": 35, "mean_field_temperature_K": 55, "curie_weiss_temperature_K": -112, "model_keeps_the_order": true, "magnon_bandwidth_meV": 13, "fastest_magnon_speed_km_per_s": 7.9, "slowest_magnon_speed_km_per_s": 3.2, "mean_spins_with_what_they_induce_μB": {"Cr": 3.0}, "chief_couplings": [{"pair": "Cr–Cr", "distance_Å": 5.42, "neighbours": 4, "spins": "parallel", "J_meV": -1.42}, {"pair": "Cr–Cr", "distance_Å": 5.49, "neighbours": 8, "spins": "opposed", "J_meV": -2.7}, {"pair": "Cr–Cr", "distance_Å": 7.67, "neighbours": 4, "spins": "parallel", "J_meV": -0.25}, {"pair": "Cr–Cr", "distance_Å": 7.85, "neighbours": 2, "spins": "parallel", "J_meV": -0.39}]}, "structure": {"cell": {"a": 5.422, "c": 7.849}, "sites": [["Ca", "4d", 0, 0.5, 0.25], ["Cr", "2a", 0, 0, 0], ["Nb", "2b", 0, 0, 0.5], ["O", "4e", 0, 0, 0.2493], ["O", "8h", 0.1882, 0.3115, 0]], "relaxed_in": "r²SCAN+U (U = 1 eV on Cr)", "starting_structure": "a calculated one from the Open Quantum Materials Database"}, "ground_state": {"method": "r²SCAN+U", "program": "dft", "energy_above_hull_meV_per_atom": 27, "magnetic_order": "antiferromagnetic"}, "notes_on_the_results": {"notes": ["They are fitted to E = −Σ J e·e over pairs of unit vectors, so a positive J favours parallel spins. There are 4 couplings, out to 7.8 Å, which take in those of longer bonds. The fit misses the energies by 0.08 meV per spin, where those energies span 22 meV per spin.", "All of one atom's couplings add up to: Cr +14.1 meV. In such a sum each counts as positive where it favours this order. In the model, parallel spins lie 22 meV per spin above this order, with the structure held.", "In the model this order is stable against every small turn, so no spiral, canting or other order lies lower.", "Couplings that oppose this order cancel 35% of those that favour it. The Monte Carlo's figure is sensitive to errors in that share.", "The remaining notes are on the crystal's structure and ground state.", "The crystal lies 27 meV per atom above another structure of this formula, one from our own calculations in space group P2_1/c."]}, "run_times": {"this_property": ["r²SCAN+U single point, 6 runs (spin-polarised): from 15 s (20 atoms, 36 k-points) to 38 s (40 atoms, 18 k-points) on 4 vCPUs (AMD EPYC), summing to 2.2 min.", "r²SCAN+U single point, 8 runs (spin-polarised): from 10 s (40 atoms, 3×3×3 k-mesh) to 17 s (40 atoms, 24 k-points) on 16 vCPUs (AMD EPYC), summing to 1.7 min.", "UppASD, classical Heisenberg Monte Carlo temperature scan with the model's ground state and spin waves (2 spins and 18 couplings per cell, supercells of some thousands of spins): 25 s on 16 vCPUs (AMD EPYC).", "Together these used 43 vCPU-minutes."]}}